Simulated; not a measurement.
{"material": "amorphous SiO₂/largely crystalline HfO₂ with an oxide layer of 75% Hg and 25% Ta", "family": "dipole layers between amorphous silica and largely crystalline hafnia", "design": {"dopant": "Hg", "codopant": "Ta", "share": 25}, "added_cations_1e14_per_cm2": {"Hg": 5.44, "Ta": 1.81}, "method": "Learned potentials made this structure. NEP89 quenched the two films, and PET-MAD relaxed them, and then, with every mass set to 25 u, melted the middle of the stack at 5000 K, held it at 3200 K for 4.5 ps, cooled it to 1400 K in 9 ps and then to 100 K, and relaxed it. r²SCAN at 500 eV (PAW, Γ point, dipole correction) then relaxed it for up to 12 steps, towards 0.12 eV/Å. Atoms tagged 0 stayed where the potentials put them, and those tagged 2 moved as one body. The undoped stacks' and crystalline oxides' values were calculated beforehand in the DFT code, with the same PAW files. A threshold shift is the vacuum step of a blank, which is the same stack with a layer of HfO₂, less this stack's.", "check_against_measurements": "This method missed its check: for six elements, differences between mean shifts were 0.32 V off, where 0.25 was allowed and predicting no change gives 0.44. That supports a large change's direction, and not its size. The other quantities are unchecked. No measured shift was compared for Hg.", "limits": "There is no silicon channel, gate metal or fixed charge, and the layer was put at the interface by hand. The potentials have no explicit long-range electrostatics. PET-MAD's energies favour large dipoles more than r²SCAN's do, so it probably exaggerates differences between layers. The slab's free faces can set its gap. The melt's height is fixed by an assumed volume for each oxide, which the added thickness mostly repeats.", "note": "This is one small glass. Its step scatters from glass to glass by 0.6 to 1.2 V, depending on the layer, so only the mean of many is a prediction. A state's shares are as the DFT code divides it among the atoms, and another division would give other shares.", "zero_of_the_shifts": "The blank only adds HfO₂ to HfO₂, which should shift nothing, yet its vacuum step lies 0.26 ± 0.05 V from that of the stack with no layer, for an unknown cause. So the zero of these shifts is unsure by about that much, and those from the blank were mostly more negative than the measured ones.", "r2SCAN": {"vacuum_step_hafnia_less_silica_eV": -0.463, "slab_gap_eV": 2.135, "highest_filled_state_shares": {"O": 0.94, "Si": 0.0, "Hf": 0.05, "Ta": 0.0, "Hg": 0.0}, "lowest_empty_state_shares": {"O": 0.54, "Si": 0.04, "Hf": 0.02, "Ta": 0.01, "Hg": 0.4}, "threshold_shift_V": -1.443, "largest_force_left_eV_per_angstrom": 0.066, "dopants": {"Hg": {"effective_coordination_number": 2.31, "oxygen_bond_angstrom": 2.056, "share_of_its_oxygens_on_Si": 0.62, "share_of_its_oxygens_on_Hf": 0.38}, "Ta": {"effective_coordination_number": 5.02, "oxygen_bond_angstrom": 1.936, "share_of_its_oxygens_on_Si": 0.0, "share_of_its_oxygens_on_Hf": 0.82}}, "Si_O_Si_bridges": 42, "oxygens_on_one_Si": 12, "O_O_bonds": 0}, "structure_from_the_learned_potentials": {"cell_angstrom": [10.5, 10.5, 29.0], "elements": "O O O O O Si O Si O O O O Si O Si O Si O Si O O O O Si O Si Si Si O Si O O O Si O Si Si O Si Si O O Si O O Si O Si O O O O O O O Si Si O O O O Si O O O O O O Si O O Si O Hf O O O O Hf Hf O O Hf O O Hf O O Hf O Hf O O O O O Hf O Hf O O O O O O O Hf O O O Hf Hf Hf O O Hf O Hf Hf O O O Hf Hf Hf O O O O O O Hf Hf Hf O O Hf O O O O O O Hf O O O Ta O Hg Hg Hg O O Hg O O O O Hg O Ta Hg", "tags": "0001011101010110011000000001011011100000001011011100110001011111101111011222212112112211212122221211222212212112211212122211112221121112111112121111111111111111111", "positions_angstrom": [[1.98, 3.914, 7.775], [7.871, 2.614, 7.893], [5.545, 5.747, 6.397], [5.329, 8.111, 10.248], [4.013, 0.08, 5.817], [2.324, 1.085, 12.063], [3.243, 4.189, 10.401], [0.214, 2.289, 16.541], [9.98, 6.447, 5.015], [6.313, 0.331, 11.352], [4.756, 4.007, 8.165], [8.577, 9.606, 11.769], [0.583, 4.335, 8.505], [7.341, 9.594, 9.372], [3.826, 8.072, 10.843], [0.914, 9.46, 8.755], [7.845, 2.907, 6.278], [0.508, 3.051, 17.977], [2.17, 10.362, 9.343], [8.814, 4.104, 5.757], [8.344, 1.584, 5.443], [6.611, 7.559, 8.074], [1.002, 4.284, 5.361], [5.262, 9.753, 6.433], [1.362, 9.98, 6.241], [8.335, 0.04, 5.965], [10.143, 5.045, 5.856], [7.779, 10.46, 10.65], [5.351, 8.254, 5.81], [0.125, 2.127, 13.823], [2.018, 10.173, 12.882], [2.798, 0.661, 8.069], [9.096, 6.572, 16.609], [6.648, 5.298, 13.982], [1.424, 2.253, 12.783], [9.176, 7.733, 5.654], [5.084, 4.227, 6.595], [10.095, 8.07, 6.95], [2.203, 3.553, 6.187], [0.196, 9.522, 7.306], [6.27, 3.27, 6.027], [4.989, 9.603, 8.02], [5.345, 1.629, 11.433], [9.394, 0.018, 7.22], [8.644, 1.201, 10.058], [4.657, 3.805, 9.724], [2.123, 1.965, 5.882], [2.219, 5.434, 10.713], [4.941, 5.231, 17.001], [5.81, 4.67, 10.478], [6.756, 10.362, 6.304], [8.835, 9.25, 5.036], [2.991, 6.796, 10.273], [5.164, 4.662, 14.175], [10.26, 2.956, 8.677], [2.582, 0.539, 6.469], [6.294, 7.138, 6.527], [3.127, 9.379, 10.174], [7.734, 7.048, 5.846], [4.938, 2.214, 9.983], [8.228, 3.698, 10.34], [7.016, 4.028, 11.367], [7.412, 5.034, 12.551], [1.826, 5.501, 12.277], [1.785, 0.949, 10.521], [10.331, 5.324, 7.458], [3.938, 1.335, 12.203], [0.878, 5.153, 9.855], [8.76, 2.604, 9.246], [6.32, 2.734, 12.122], [3.7, 4.014, 5.779], [6.032, 8.752, 8.962], [1.195, 5.844, 16.082], [1.858, 7.417, 22.457], [5.355, 0.734, 23.985], [0.107, 1.047, 22.158], [5.354, 3.541, 23.923], [1.877, 2.366, 20.33], [8.858, 2.167, 22.452], [2.094, 1.164, 18.584], [8.701, 10.167, 19.994], [1.855, 0.734, 23.98], [8.634, 1.108, 18.549], [3.882, 7.731, 18.196], [5.359, 8.794, 23.931], [5.359, 7.418, 22.461], [5.499, 2.218, 16.214], [5.39, 7.583, 20.373], [3.608, 10.082, 23.556], [1.809, 7.816, 20.377], [0.109, 10.084, 23.554], [2.066, 4.85, 19.786], [3.607, 1.048, 22.164], [8.858, 5.982, 23.982], [5.353, 5.98, 23.984], [7.112, 8.826, 21.979], [1.955, 10.277, 15.165], [0.107, 6.3, 22.162], [6.921, 9.216, 19.879], [5.234, 10.105, 20.146], [1.856, 5.98, 23.978], [3.607, 6.301, 22.162], [1.854, 3.541, 23.917], [7.107, 6.302, 22.169], [10.431, 7.915, 18.227], [3.601, 3.57, 21.967], [0.105, 4.83, 23.547], [6.949, 0.035, 18.002], [0.107, 8.821, 21.976], [5.391, 2.609, 20.363], [0.331, 3.853, 19.858], [3.604, 4.831, 23.548], [5.356, 2.166, 22.455], [8.821, 2.459, 20.209], [9.156, 2.262, 13.159], [7.109, 10.084, 23.56], [3.715, 0.069, 18.008], [1.856, 2.166, 22.449], [8.703, 6.645, 18.6], [1.861, 8.792, 23.926], [8.856, 3.542, 23.921], [0.102, 3.572, 21.964], [6.418, 3.874, 16.698], [5.408, 6.599, 18.603], [0.202, 9.145, 19.887], [1.698, 8.744, 16.292], [7.106, 3.575, 21.97], [7.108, 1.052, 22.171], [8.859, 8.793, 23.934], [9.254, 1.631, 16.644], [7.269, 2.738, 18.18], [7.106, 4.832, 23.553], [7.09, 3.76, 19.869], [3.604, 8.97, 19.797], [8.884, 7.67, 20.337], [8.862, 0.735, 23.982], [5.284, 0.379, 16.725], [0.116, 0.379, 18.621], [9.226, 4.99, 19.647], [7.095, 5.233, 18.319], [3.433, 2.818, 18.337], [3.616, 8.824, 21.975], [7.455, 4.538, 15.172], [8.859, 7.42, 22.462], [0.368, 3.105, 15.126], [2.022, 10.225, 19.986], [3.878, 10.461, 15.246], [0.28, 7.434, 16.341], [6.536, 6.92, 14.142], [5.234, 9.163, 13.596], [3.503, 5.185, 13.273], [7.835, 1.042, 14.172], [7.022, 7.814, 18.348], [6.507, 10.185, 14.965], [8.353, 7.698, 14.311], [0.205, 0.611, 14.413], [10.238, 8.257, 14.658], [1.545, 1.264, 16.526], [3.937, 8.036, 12.446], [3.057, 5.479, 16.516], [5.049, 4.982, 19.797], [3.632, 3.712, 19.925], [0.012, 9.732, 12.324]]}, "structure_after_r2SCAN": {"cell_angstrom": [10.5, 10.5, 29.0], "elements": "O O O O O Si O Si O O O O Si O Si O Si O Si O O O O Si O Si Si Si O Si O O O Si O Si Si O Si Si O O Si O O Si O Si O O O O O O O Si Si O O O O Si O O O O O O Si O O Si O Hf O O O O Hf Hf O O Hf O O Hf O O Hf O Hf O O O O O Hf O Hf O O O O O O O Hf O O O Hf Hf Hf O O Hf O Hf Hf O O O Hf Hf Hf O O O O O O Hf Hf Hf O O Hf O O O O O O Hf O O O Ta O Hg Hg Hg O O Hg O O O O Hg O Ta Hg", "tags": "0001011101010110011000000001011011100000001011011100110001011111101111011222212112112211212122221211222212212112211212122211112221121112111112121111111111111111111", "positions_angstrom": [[1.98, 3.914, 7.775], [7.871, 2.614, 7.893], [5.545, 5.747, 6.397], [5.318, 8.113, 10.247], [4.013, 0.08, 5.817], [2.366, 1.195, 11.999], [3.252, 4.172, 10.392], [0.435, 2.588, 16.438], [9.98, 6.447, 5.015], [6.336, 0.366, 11.377], [4.756, 4.007, 8.165], [8.629, 9.671, 11.786], [0.583, 4.335, 8.505], [7.336, 9.593, 9.406], [3.824, 8.078, 10.87], [0.914, 9.46, 8.755], [7.845, 2.907, 6.278], [0.756, 3.355, 17.86], [2.172, 10.36, 9.342], [8.814, 4.104, 5.757], [8.344, 1.584, 5.443], [6.611, 7.559, 8.074], [1.002, 4.284, 5.361], [5.262, 9.753, 6.433], [1.362, 9.98, 6.241], [8.335, 0.04, 5.965], [10.143, 5.045, 5.856], [7.795, 10.478, 10.669], [5.351, 8.254, 5.81], [0.218, 2.319, 13.752], [2.103, 10.313, 12.868], [2.798, 0.661, 8.069], [9.289, 6.734, 16.495], [6.696, 5.4, 13.934], [1.479, 2.395, 12.662], [9.176, 7.733, 5.654], [5.084, 4.227, 6.595], [10.095, 8.07, 6.95], [2.203, 3.553, 6.187], [0.196, 9.522, 7.306], [6.27, 3.27, 6.027], [4.989, 9.603, 8.02], [5.404, 1.688, 11.431], [9.394, 0.018, 7.22], [8.628, 1.232, 10.058], [4.675, 3.818, 9.723], [2.123, 1.965, 5.882], [2.229, 5.412, 10.728], [5.142, 5.489, 16.927], [5.806, 4.718, 10.461], [6.756, 10.362, 6.304], [8.835, 9.25, 5.036], [2.995, 6.788, 10.324], [5.239, 4.709, 14.137], [10.26, 2.956, 8.677], [2.582, 0.539, 6.469], [6.294, 7.138, 6.527], [3.109, 9.369, 10.181], [7.734, 7.048, 5.846], [5.025, 2.241, 9.962], [8.237, 3.757, 10.302], [7.036, 4.106, 11.338], [7.424, 5.154, 12.485], [1.836, 5.44, 12.29], [1.818, 0.991, 10.474], [10.331, 5.324, 7.458], [3.974, 1.459, 12.168], [0.892, 5.153, 9.852], [8.757, 2.626, 9.247], [6.379, 2.801, 12.104], [3.7, 4.014, 5.779], [6.033, 8.752, 8.971], [1.418, 6.103, 15.882], [2.115, 7.718, 22.343], [5.613, 1.036, 23.871], [0.365, 1.349, 22.045], [5.612, 3.843, 23.809], [2.125, 2.664, 20.214], [9.116, 2.468, 22.338], [2.322, 1.461, 18.482], [8.946, 10.46, 19.901], [2.113, 1.036, 23.866], [8.874, 1.381, 18.455], [4.165, 8.048, 18.039], [5.617, 9.096, 23.817], [5.616, 7.72, 22.348], [5.746, 2.376, 16.129], [5.646, 7.875, 20.249], [3.866, 10.384, 23.442], [2.054, 8.109, 20.228], [0.367, 10.386, 23.441], [2.308, 5.141, 19.65], [3.865, 1.35, 22.051], [9.116, 6.283, 23.868], [5.61, 6.282, 23.871], [7.369, 9.128, 21.866], [2.172, 10.57, 15.089], [0.365, 6.602, 22.049], [7.177, 9.488, 19.766], [5.494, 10.395, 20.002], [2.114, 6.282, 23.864], [3.865, 6.603, 22.048], [2.111, 3.843, 23.804], [7.364, 6.604, 22.056], [10.64, 8.175, 18.052], [3.858, 3.872, 21.854], [0.362, 5.132, 23.433], [7.207, 0.282, 17.88], [0.365, 9.123, 21.863], [5.639, 2.912, 20.248], [0.583, 4.151, 19.759], [3.861, 5.132, 23.435], [5.614, 2.468, 22.342], [9.082, 2.749, 20.097], [9.227, 2.412, 13.136], [7.366, 10.386, 23.447], [3.91, 0.329, 17.887], [2.114, 2.468, 22.335], [8.939, 6.904, 18.487], [2.118, 9.094, 23.812], [9.114, 3.844, 23.807], [0.36, 3.874, 21.85], [6.569, 4.071, 16.652], [5.655, 6.885, 18.488], [0.454, 9.405, 19.765], [1.823, 8.98, 16.064], [7.363, 3.877, 21.856], [7.365, 1.353, 22.057], [9.117, 9.095, 23.82], [9.477, 1.933, 16.562], [7.482, 2.978, 18.105], [7.363, 5.133, 23.44], [7.348, 4.036, 19.772], [3.851, 9.272, 19.671], [9.151, 7.961, 20.208], [9.12, 1.037, 23.868], [5.522, 0.548, 16.649], [0.363, 0.632, 18.49], [9.479, 5.276, 19.545], [7.32, 5.485, 18.229], [3.69, 3.103, 18.219], [3.874, 9.126, 21.861], [7.578, 4.687, 15.094], [9.116, 7.722, 22.348], [0.538, 3.356, 14.989], [2.267, 10.528, 19.888], [4.107, 10.661, 15.14], [0.432, 7.644, 16.176], [6.532, 7.012, 14.134], [5.284, 9.241, 13.586], [3.532, 5.174, 13.275], [7.965, 1.133, 14.138], [7.282, 8.08, 18.22], [6.691, 10.227, 14.913], [8.349, 7.814, 14.281], [0.345, 0.825, 14.386], [10.243, 8.414, 14.512], [1.78, 1.58, 16.412], [3.961, 8.08, 12.47], [3.255, 5.769, 16.459], [5.257, 5.292, 19.695], [3.88, 4.0, 19.815], [0.046, 9.851, 12.432]]}, "run_times": ["melt and quench of 2 cells with the learned potential PET-MAD, 64 runs (163 atoms): 2,090 to 4,747 s each on 4 vCPUs (AMD EPYC, Intel Xeon).", "r²SCAN relaxation, 121 runs (163 atoms): 178 to 1,068 s each on 16 vCPUs (AMD EPYC, Intel Xeon).", "HSE06 single point, 3 runs (163 atoms): 569 to 988 s each on 16 vCPUs (AMD EPYC, Intel Xeon)."]}